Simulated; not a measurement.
{"material": "C2/m NbSb₂(001) on Im-3m Mo(110)", "family": "joints between two conductors", "design": {"substrate": "Mo", "film": "NbSb2", "fit": 1}, "method": "One abrupt interface between two stoichiometric slabs in vacuum, at 0 K, with the film strained to the substrate. Indices are on the axes of each space group's standard setting. Each crystal was relaxed beforehand in r²SCAN+rVV10 in VASP. The learned potential PET-MAD ranked its faces and endings, and with D3 chose the arrangement, and but for magnetic metals and some other magnets set the film's thinning and inner displacements and each slab's far face, which DFT holds as they are. r²SCAN+rVV10 in our DFT code (PAW, 480 eV, dipole correction) relaxed up to 6 Å on each side of the interface, and the same atoms of each slab alone, for up to three pairs of endings. The values are those of the pair with the highest work of separation less the cost of its two cuts, which is the potential's less what the bare slabs gain in DFT.", "check_against_measurements": {"summary": "The works were compared with published values for 30 pairs. The 6 pairs of solid elements, whose values rest on estimated surface energies, were 0.27 J/m² off (root mean square), but the 24 of a metal on a carbide, nitride or boride, mostly measured as liquid drops and then raised by 28% (the median by which the solid metals' calculated surface energies exceed their liquids' measured surface tensions), were 1.3 J/m² too high on average, and their differences hardly beat predicting none (1.15 against 1.26 J/m²). The work functions of 41 faces, nearly all of elements, were 0.31 eV off, and 0.11 eV too low on average. Works between other compounds, and the distance, are unchecked. About a fifth of the library was added after this comparison: most of its magnets, ordered alloys and semimetals, every crystal of over 24 atoms, and those with Pr, Nd or a noble gas.", "properties": {"work of separation": {"bar": "missed, with an error in a change of 1.18 J/m², against a bar of 0.45 and 1.44 for predicting no change", "least_change_taken_as_resolved": "1.45 J/m²"}, "contact potential": {"bar": "missed, with an error in a change of 0.41 eV, against a bar of 0.30 and 0.82 for predicting no change", "least_change_taken_as_resolved": "0.45 eV"}}}, "warnings": ["Nothing tests how far the two crystals would react in time, or whether this interface could be grown. Other faces, endings or oxygen contents can give very different values."], "caution": "Some of these results are doubtful; see the notes after them.", "substrate": {"formula": "Mo", "space_group": "Im-3m", "lattice_lengths_A": [3.149, 3.149, 3.149], "face": "(110)", "cells_in_the_ending": 1, "outer_planes_before_relaxing": "Mo, Mo at 2.2 Å", "bare_work_function_eV": 4.7}, "film": {"formula": "NbSb2", "space_group": "C2/m", "lattice_lengths_A": [10.262, 3.658, 8.371], "face": "(001)", "cells_in_the_ending": 1, "outer_planes_before_relaxing": "Nb, Sb at 0.6 Å, Sb at 2.2 Å, Nb at 2.8 Å", "on_the_relaxed_bare_face": "each element's outermost atom lies at a depth of 0.0 Å for Sb and 0.1 Å for Nb", "note": "The lattice lengths are the unstrained crystal's, and the bare levels the strained film's.", "bare_work_function_eV": 3.73}, "fit": "3 cells of NbSb₂(001) on 8 of Mo(110), with [110] along [1-1-1], in 56.1 Å² and 84 atoms; the film is strained by +0.2% and −0.6% in the plane and +0.2% along its normal", "values": {"work_of_separation_J_per_m2": 4.12, "shortest_distance_across_A": 2.59, "contact_potential_eV": -0.96}, "standard_errors": {}, "definitions": {"work_of_separation_J_per_m2": "The energy to part the interface into two relaxed slabs, with the film still strained.", "shortest_distance_across_A": "The shortest distance between an atom of the substrate and one of the film.", "contact_potential_eV": "The film's work function less the substrate's, on the bare faces that join."}, "search": ["the learned potential PET-MAD, with D3's dispersion, relaxed 30 placings of 3 pairs of endings, and has a work of separation of 4.29 J/m² for this one", "NbSb₂ ends, before relaxing and in one cell of its face, in Nb, Sb at 0.6 Å, Sb at 2.2 Å, Nb at 2.8 Å"], "other_endings": ["in the same DFT with NbSb₂ ending in Sb, Sb at 0.5 Å, Nb at 2.5 Å, which ranks 1.42 J/m² behind: contact potential +0.00 eV and work of separation 2.74 J/m², with a bare work function of 4.69 eV for NbSb₂ and Sb–Mo nearest across (its joined cell's furthest atom, of Sb, moved 0.26 Å)", "in the same DFT with NbSb₂ ending in Sb, Nb at 2.0 Å, Sb at 2.6 Å, which ranks 1.46 J/m² behind: contact potential −0.08 eV and work of separation 2.65 J/m², with a bare work function of 4.62 eV for NbSb₂ and Sb–Mo nearest across (its joined cell's furthest atom, of Sb, moved 0.25 Å; less sure, for a rearranged bare slab)"], "bonding": "shortest distance across 2.59 Å (Nb–Mo, the film's atom first); contacts within 1.17 times their covalent radii and 0.7 Å of both atoms' shortest: Nb–Mo 17.8 per nm² at 2.59–3.33 Å, Sb–Mo 14.3 per nm² at 2.82–3.21 Å", "structure": {"cell_A": [[5.454, 0.0, 0.0], [1.818, 10.284, 0.0], [0.0, 0.0, 40.32]], "symbols": "Mo Mo Mo Mo Mo Mo Mo Mo Mo Mo Mo Mo Mo Mo Mo Mo Mo Mo Mo Mo Mo Mo Mo Mo Mo Mo Mo Mo Mo Mo Mo Mo Mo Mo Mo Mo Mo Mo Mo Mo Mo Mo Mo Mo Mo Mo Mo Mo Sb Sb Nb Sb Sb Nb Sb Sb Nb Sb Sb Nb Sb Sb Nb Sb Sb Nb Sb Sb Nb Sb Sb Nb Sb Sb Nb Sb Sb Nb Sb Sb Nb Sb Sb Nb", "substrate_atoms": 48, "positions_from_the_learned_potential_A": [[0.91, 1.29, 7.31], [7.27, 10.28, 9.43], [0.91, 1.29, 11.66], [0.0, 0.01, 13.87], [0.91, 1.31, 16.08], [0.02, 0.02, 18.21], [3.63, 1.29, 7.31], [4.54, 10.28, 9.43], [3.64, 1.29, 11.66], [2.73, 0.0, 13.86], [3.64, 1.3, 16.08], [4.53, 10.23, 18.22], [2.73, 3.86, 7.31], [1.82, 2.57, 9.43], [2.73, 3.86, 11.66], [1.82, 2.58, 13.88], [2.72, 3.85, 16.14], [1.84, 2.55, 18.36], [1.82, 6.43, 7.31], [6.36, 5.14, 9.43], [1.82, 6.43, 11.66], [0.91, 5.14, 13.88], [1.8, 6.41, 16.13], [0.94, 5.17, 18.37], [5.45, 3.86, 7.31], [4.54, 2.57, 9.43], [5.45, 3.86, 11.66], [4.54, 2.59, 13.88], [5.45, 3.86, 16.15], [4.55, 2.52, 18.31], [4.54, 6.43, 7.31], [3.64, 5.14, 9.43], [4.54, 6.43, 11.66], [3.63, 5.14, 13.88], [4.55, 6.42, 16.12], [3.64, 5.18, 18.32], [3.63, 9.0, 7.31], [2.73, 7.71, 9.43], [3.64, 9.0, 11.66], [2.73, 7.71, 13.86], [3.64, 8.99, 16.05], [2.76, 7.78, 18.23], [6.36, 9.0, 7.31], [5.45, 7.71, 9.43], [6.36, 9.0, 11.66], [5.46, 7.7, 13.87], [6.36, 8.98, 16.07], [5.48, 7.75, 18.31], [4.94, 2.44, 33.01], [0.93, 4.88, 32.3], [0.59, 2.83, 30.32], [3.35, 3.81, 29.76], [6.05, 4.75, 28.13], [4.57, 2.32, 27.55], [3.11, 3.74, 25.56], [0.54, 2.78, 25.05], [4.55, 4.2, 23.08], [1.86, 5.16, 22.72], [5.77, 2.73, 20.85], [3.0, 3.71, 20.5], [3.73, 5.87, 33.01], [5.18, 8.31, 32.3], [4.84, 6.26, 30.32], [2.14, 7.24, 29.76], [4.84, 8.18, 28.13], [3.36, 5.75, 27.55], [1.9, 7.17, 25.56], [4.78, 6.21, 25.05], [3.31, 7.65, 23.03], [6.07, 8.61, 22.52], [4.66, 6.1, 20.79], [1.92, 6.82, 20.45], [2.52, 9.3, 33.01], [2.15, 1.46, 32.3], [3.62, 9.69, 30.32], [4.56, 0.38, 29.76], [1.81, 1.33, 28.13], [2.15, 9.17, 27.55], [4.32, 0.31, 25.56], [3.57, 9.64, 25.05], [0.27, 0.76, 23.04], [3.02, 1.77, 22.67], [3.22, 9.53, 20.67], [4.07, 0.4, 20.44]], "relaxed_positions_A": [[0.91, 1.29, 7.31], [7.27, 10.28, 9.43], [0.91, 1.29, 11.66], [0.0, 0.01, 13.88], [0.92, 1.29, 16.1], [0.03, 0.02, 18.26], [3.63, 1.29, 7.31], [4.54, 10.28, 9.43], [3.64, 1.29, 11.66], [2.73, 0.0, 13.88], [3.64, 1.29, 16.1], [4.53, 10.26, 18.26], [2.73, 3.86, 7.31], [1.82, 2.57, 9.43], [2.73, 3.86, 11.66], [1.82, 2.58, 13.89], [2.72, 3.85, 16.14], [1.82, 2.56, 18.35], [1.82, 6.43, 7.31], [6.36, 5.14, 9.43], [1.82, 6.43, 11.66], [0.91, 5.14, 13.9], [1.81, 6.41, 16.14], [0.92, 5.16, 18.37], [5.45, 3.86, 7.31], [4.54, 2.57, 9.43], [5.45, 3.86, 11.66], [4.54, 2.58, 13.9], [5.45, 3.86, 16.14], [4.54, 2.54, 18.34], [4.54, 6.43, 7.31], [3.64, 5.14, 9.43], [4.54, 6.43, 11.66], [3.63, 5.15, 13.9], [4.54, 6.42, 16.11], [3.65, 5.17, 18.33], [3.63, 9.0, 7.31], [2.73, 7.71, 9.43], [3.64, 9.0, 11.66], [2.73, 7.71, 13.88], [3.65, 8.99, 16.06], [2.81, 7.76, 18.25], [6.36, 9.0, 7.31], [5.45, 7.71, 9.43], [6.36, 9.0, 11.66], [5.47, 7.7, 13.88], [6.37, 8.99, 16.1], [5.5, 7.71, 18.33], [4.91, 2.44, 33.09], [0.9, 4.88, 32.38], [0.56, 2.83, 30.4], [3.32, 3.81, 29.84], [6.02, 4.75, 28.21], [4.54, 2.31, 27.63], [3.08, 3.74, 25.64], [0.51, 2.78, 25.13], [4.53, 4.2, 23.15], [1.85, 5.17, 22.73], [5.72, 2.71, 20.9], [2.98, 3.69, 20.53], [3.7, 5.86, 33.09], [5.15, 8.31, 32.38], [4.81, 6.26, 30.4], [2.11, 7.23, 29.84], [4.81, 8.18, 28.21], [3.33, 5.74, 27.63], [1.87, 7.16, 25.64], [4.75, 6.2, 25.13], [3.29, 7.64, 23.13], [6.06, 8.6, 22.64], [4.54, 6.15, 20.82], [1.79, 6.95, 20.48], [2.49, 9.29, 33.09], [2.12, 1.45, 32.38], [3.59, 9.68, 30.4], [4.53, 0.38, 29.84], [1.78, 1.32, 28.21], [2.12, 9.17, 27.63], [4.29, 0.31, 25.64], [3.54, 9.63, 25.13], [0.25, 0.77, 23.13], [3.02, 1.77, 22.71], [3.2, 9.54, 20.73], [4.09, 0.3, 20.52]], "largest_force_eV_per_A": 0.023}, "notes_on_the_results": {"warnings": ["NbSb₂ has few states at its Fermi level, which its faces, strain or doping can therefore move, and it's calculated without spin–orbit coupling."]}, "run_times": ["structure search with the learned potential PET-MAD and D3 (84 atoms): 130 s on 16 vCPUs (AMD EPYC).", "r²SCAN+rVV10 relaxation of a slab in our DFT code, 7 runs (36 to 84 atoms): 30 to 328 s each on 16 vCPUs (AMD EPYC).", "r²SCAN+rVV10 single point of a slab in our DFT code, 3 runs (84 atoms): 206 to 499 s each on 60 vCPUs (AMD EPYC).", "r²SCAN+rVV10 single point of a slab in our DFT code, 4 runs (36 to 48 atoms): 55 to 141 s each on 16 vCPUs (AMD EPYC)."]}